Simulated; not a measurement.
{"formula": "K2SnGeCl6", "space_group": "R3", "property": "refractive index and optical absorption", "method": {"name": "r²SCAN+rVV10 by independent particles, moved to HSE06's gap, without excitons, local fields, phonons or spin–orbit coupling", "program": "dft", "known_error": "In our tests on 54 crystals with direct gaps over 1.2 eV, it missed the refractive index measured below the gap by 3% on average, while Abbe numbers were about a quarter too high, and absorption near the edge was often only half the measured."}, "notes": ["The onsets share the error of HSE06's gap. In our tests on 31 oxides and halides of Zn, Cd, Ga, In, Ge, Sn or Sb, HSE06's gap was nearly always narrower than the measured one, by 0.55 eV on average.", "If this is a halide perovskite, its gap with the coupling is far too narrow: in our tests by 0.5 eV with germanium, and in static cubic cells by 1.1 to 2.1 with tin and 1.5 with lead.", "The remaining notes are on the crystal's structure and ground state.", "The gap of a halide in r²SCAN+rVV10 is typically 25 to 35% too narrow, by our tests.", "With spin–orbit coupling a gap in r²SCAN+rVV10 is usually too narrow, so it needn't be nearer the real one than the gap without."], "caution": "Some of these results are doubtful; see the notes after them.", "structure": {"cell": {"a": 7.369, "c": 19.952}, "sites": [["K", "3a", 0, 0, 0], ["K", "3a", 0, 0, 0.5005], ["Sn", "3a", 0, 0, 0.7054], ["Ge", "3a", 0, 0, 0.2082], ["Cl", "9b", 0.0171, 0.6182, 0.4407], ["Cl", "9b", 0.0376, 0.4108, 0.9375]], "relaxed_in": "r²SCAN+rVV10", "starting_structure": "a calculated one from the Alexandria database"}, "values": {"refractive_index_at_long_wavelengths": 1.87, "electronic_permittivity": 3.5, "refractive_index_at_589_nm": 1.96, "refractive_index_at_589_nm_by_polarisation": {"across c": 1.97, "along c": 1.95}, "birefringence_at_long_wavelengths": 0.02, "birefringence_at_589_nm": 0.022, "abbe_number": 12, "onset_of_direct_absorption_at_1_per_μm_eV": 3.13, "onset_above_band_gap_eV": 0.02, "onset_of_direct_absorption_at_10_per_μm_eV": 3.64, "direct_absorption_at_589_nm_per_μm": 0, "efficiency_of_an_ideal_solar_cell_0.5_μm_thick_by_direct_absorption_percent": 3.2}, "ground_state": {"method": "r²SCAN+rVV10", "program": "dft", "energy_above_hull_meV_per_atom": 56, "magnetic_order": "none"}, "notes_on_the_results": {"notes": ["Every transition is moved up by 0.48 eV, which makes the least direct gap 3.11 eV, as in HSE06. That is also its band gap.", "The transition across r²SCAN+rVV10's least direct gap, at Γ, is allowed: its Kane energy 2|p|²/m is 4.29 eV, as a mean over polarisations (6.4 across c and 0.00 along c). That is summed over the 2 transitions within about 0.03 eV of the lowest.", "Some polarisation reaches 1 per μm at 3.12 eV, and at 3.29 eV all of them do, a spread of 0.17 eV. By axis, it is first reached at 3.12 eV across c and 3.29 eV along c.", "Up to 10 eV, the mean ε₂, smoothed by 0.1 eV, has peaks of 3.1 at 4.3 eV and 3.1 at 7.1 eV.", "Sunlight (AM1.5G) offers 1.3 mA/cm² above the band gap of 3.11 eV, of which a film 500 nm thick on a mirror, with no reflection at its front, absorbs 1.2. With only the radiative loss of a perfect absorber with that gap, a film's efficiency would be 3.2%.", "Spin–orbit coupling, which is left out, narrows the least direct gap by 0.16 eV, and may move the onsets by as much."]}, "run_times": {"this_property": ["HSE06 single point with band energies (10 atoms, 3×3×3 k-mesh, bands at 1 k-point): 25 s on 16 vCPUs (Intel Xeon).", "r²SCAN+rVV10 single point with independent-particle optics (10 atoms, 4×4×4 k-mesh, 99 bands, k·p interpolation between the k-points): 53 s on 4 vCPUs (Intel Xeon).", "r²SCAN+rVV10 single point with independent-particle optics (10 atoms, 4×4×4 k-mesh, 1 k-point for the optics, 23 empty bands): 89 s on 4 vCPUs (Intel Xeon).", "Together these used 16 vCPU-minutes."]}}